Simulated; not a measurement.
{"defect": "Nb in place of Al", "place": "2.1 Å from the electrode's outer plane at interface 1", "stack": "amorphous Al₂O₃ between Ru(0001) electrodes", "series": ["Nb in place of the oxide's cation, in a stack of amorphous Al₂O₃ between Ru(0001) electrodes, by its depth", "Impurities in place of the oxide's cation at interface 1, in a stack of amorphous Al₂O₃ between Ru(0001) electrodes, by the element", "Nb in place of the oxide's cation at the interface, for amorphous Al₂O₃ between electrodes, by the electrode"], "model": "The clean cell has 215 atoms and an area of 95 Å², with sides of 9.8 and 9.8 Å. It repeats the electrode and the oxide with no vacuum, so it's a shorted capacitor with two interfaces, whose outer planes of metal are 18.9 Å apart. The electrode is 5 atomic planes of hcp Ru(0001). It has r²SCAN's lattice. The oxide has its exact formula, with no further oxygen for the electrode. So thin a glass lies partly in layers along the electrodes. The learned potential PET-MAD melted the oxide and cooled it over 19 ps to its bulk's density, with springs that kept the electrode whole and the layers from mixing. r²SCAN took the lowest of 3 such stacks, tried 14 local disturbances on it (none of the last round lowered it by over 0.06 eV), and relaxed its atoms and period. It is one model, and a real interface has many structures. A barrier comes from a straight line through the oxide's inner potentials, extended towards the metal, though in a glass they can bend. ", "method": "Plane-wave PAW DFT, with waves that fade out about a cutoff of 510 eV and end at 561, a shifted 2×2×1 k-mesh and 0.2 eV of Gaussian smearing, extrapolated to none. The meta-GGA r²SCAN relaxed all the atoms. The screened hybrid HSE06, the meta-GGA LAK and the GGA PBEsol are single points on its structures. Each functional's last run had a search for lower electronic states, and a free spin unless a note says otherwise. A hybrid gives the oxide the widest gap of these, and is the least suited to the metal. The learned potential PET-MAD relaxed 11 starts at this site. r²SCAN relaxed 2 of the resulting forms. Before r²SCAN's lowest form was chosen, another learned potential relaxed 64 distortions of the best so far, and r²SCAN relaxed 2 of the new forms that it gave. The lattice is the clean stack's. Every formation energy includes r²SCAN's step to a 4×4×1 mesh, which is +0.01 eV. The oxide's band edges are its bulk's in the same functional, lined up by the potential at its inner atoms. A glass's lie in the tails of its bands. The cell is neutral, so any charge on the defect comes from the electrodes, whose Fermi level sets it. Every value is for this cell's 10.5 × 10¹³ defects per cm², with no correction to a lone defect. Inside the oxide that density favours smaller charges, lowers a positive defect's levels and raises a negative one's. No value has vibrations or temperature.", "known_errors": "Against 10 measured barriers for electrons, in stacks with stoichiometric interfaces, HSE06 was 1.34 eV off on average (42% of their size), mostly too low. That failed our check, as it did no better between like cases than predicting no change. Against 8 measured barriers for electrons, in stacks with oxidised interfaces, HSE06 was 0.80 eV off on average (25% of their size), mostly too low. That failed our check, as it did no better between like cases than predicting no change. A defect's shift of the barrier had the measured sign in 9 of 9 cases in HSE06, as a median over sites, though 7 of those medians were under 0.1 eV. No formation energy or size of a shift was checked. Where this model's barriers differ from a real gate's, a defect inside the oxide can take another charge there, and its energy differs by about its charge times that. In r²SCAN, doubling the cell's area (at one k-point) lowered the formation energies of charged defects inside the oxide by 0.07 to 0.21 eV in HfO₂ (four cases, averaging 3.5% of their mean size) and by 0.4 to 0.5 eV in SiO₂ (three, 23%). It moved two in amorphous Al₂O₃ by −0.1 and +0.7 eV, the second of which had rebuilt the small cell's glass, and two at an interface by up to 0.06 eV. A harder search, from other random starts, agreed within 0.02 eV in 22 of 23 sampled cases, and lowered one O vacancy in a glass by 1.4 eV (23%). Both used only PET-MAD. Further starts from another learned potential lowered 5 of 50 cases by over 0.1 eV, by a median of 0.4 eV (19%) and up to 4.8, and the method says whether this case had those. No search annealed, so a lower form can still be missed, above all in a glass.", "notes": ["With a free spin HSE06 makes a false magnet of this electrode (0.30 μB on its average atom), so its values here have no spin."], "conventions": "A formation energy exchanges atoms with bcc Nb and fcc Al. A solid element has its r²SCAN structure and no spin, and a hybrid's energy for a metal is a doubtful zero. Edges and peaks count from the Fermi level, and the near atoms' places from the defect, with z rising through the oxide from interface 1 to 2. The barrier runs from the Fermi level to the oxide's conduction edge. The bands' shift fades towards a far electrode because the two are shorted. The barrier's shift follows that of the bands back to the nearer interface, and a positive one raises the electrode's effective work function. A peak is one in the density of Kohn–Sham states on the oxide's atoms near the defect, between −5 and +2.8 eV, and isn't a charge transition level. An orbital of both spins that lay wholly on those atoms would count as two states.", "the_site_in_the_clean_stack_in_r²SCAN": [{"atom": "Al153", "bonds_angstrom": ["O 1.76", "O 1.85", "O 1.89", "Ru 2.59", "Ru 2.91"], "bader_charge": 2.27}], "formation_energy_eV": {"HSE06": 1.52, "LAK": 1.4, "r²SCAN": 1.52, "PBEsol": 1.51}, "shift_of_that_barrier_eV": {"HSE06": 0.0, "LAK": 0.02, "r²SCAN": 0.0, "PBEsol": -0.01}, "agreement_of_the_functionals": {"formation_energy": "the same sign in all, with a spread of 0.12 eV, or 8% of its mean size", "shift_of_the_barrier": "within 0.02 eV of zero in all, with a spread of 0.03 eV"}, "relaxed_structure": {"r²SCAN": {"bonds_angstrom": {"Nb216": {"O149": 1.95, "O166": 2.12, "O106": 2.14, "Ru74": 2.49, "Ru73": 2.6, "Ru70": 2.87}}, "largest_move_of_a_host_atom_angstrom": {"within 5 Å": 0.15, "beyond": 0.15}, "near_atoms_angstrom": {"Nb216": [0.0, 0.0, 0.0], "O149": [-0.81, 1.56, 0.84], "O166": [1.18, -0.54, 1.68], "O106": [-1.43, -1.15, 1.1], "Ru74": [-0.64, -1.15, -2.11], "Ru73": [0.17, 1.47, -2.14], "Ru70": [1.98, -0.44, -2.04], "Al211": [-0.89, -2.83, 0.81], "O128": [0.92, -3.09, 0.59], "Al126": [0.73, 0.27, 3.24], "Al79": [1.93, -2.12, 1.72], "Al209": [0.17, 3.0, 1.5], "Ru62": [-2.52, 0.85, -2.07], "Al136": [-0.46, 2.48], "O97": [0.91, 1.95, 2.78], "Al160": [-2.48, 2.4, 1.15], "O103": [0.9, 3.61, -0.02]}}}, "other_minima_without_the_electronic_search": {"r²SCAN": [{"eV_higher": 0.72, "bonded_to": "three O and three Ru"}, {"eV_higher": 1.03, "bonded_to": "three O and three Ru"}]}, "electrons": {"HSE06": {"those_edges_as_the_layer_of_defects_shifts_them_eV": {"valence": -2.99, "conduction": 2.45}, "peaks_that_it_adds_in_that_gap": [{"eV": -0.57, "state": "filled", "states_on_the_near_atoms": 0.6, "mostly_on": ["Nb216"]}, {"eV": 2.29, "state": "empty", "states_on_the_near_atoms": 2.7, "mostly_on": ["Nb216"]}], "bader_electrons_gained_by_the_electrode": 0.2, "bader_charges": {"Nb216": 1.98, "O149": -1.49, "O166": -1.61, "Ru74": -0.33, "Ru73": -0.17, "Ru70": -0.23}, "their_changes_from_the_clean_stack": {"O149": 0.22, "O166": 0.12, "O106": 0.13, "Ru74": 0.24, "Ru73": -0.12, "Ru70": -0.15}, "shift_of_the_oxide's_bands_eV_by_distance_from_that_interface": {"5 Å": 0.03, "8 Å": -0.01, "10 Å": 0.0, "13 Å": -0.01, "15 Å": -0.01}}, "LAK": {"those_edges_as_the_layer_of_defects_shifts_them_eV": {"valence": -2.39, "conduction": 2.09}, "peaks_that_it_adds_in_that_gap": [{"eV": -0.46, "state": "filled", "states_on_the_near_atoms": 0.8, "mostly_on": ["Nb216"]}, {"eV": 1.97, "state": "empty", "states_on_the_near_atoms": 2.8, "mostly_on": ["Nb216"]}], "bader_electrons_gained_by_the_electrode": 0.18, "bader_charges": {"Nb216": 1.96, "O149": -1.49, "Ru74": -0.33, "Ru73": -0.17, "Ru70": -0.21}, "their_changes_from_the_clean_stack": {"O149": 0.23, "O166": 0.12, "O106": 0.13, "Ru74": 0.28, "Ru73": -0.12, "Ru70": -0.14}, "spin_on_the_near_atoms_muB": 0.04, "shift_of_the_oxide's_bands_eV_by_distance_from_that_interface": {"5 Å": 0.04, "8 Å": 0.0, "10 Å": 0.01, "13 Å": 0.0, "15 Å": 0.0}}, "r²SCAN": {"those_edges_as_the_layer_of_defects_shifts_them_eV": {"valence": -2.28, "conduction": 2.09}, "peaks_that_it_adds_in_that_gap": [{"eV": -0.39, "state": "filled", "states_on_the_near_atoms": 0.8, "mostly_on": ["Nb216"]}, {"eV": 1.9, "state": "empty", "states_on_the_near_atoms": 2.8, "mostly_on": ["Nb216"]}], "bader_electrons_gained_by_the_electrode": 0.16, "bader_charges": {"Nb216": 1.92, "O149": -1.48, "O166": -1.61, "Ru74": -0.32, "Ru73": -0.16, "Ru70": -0.22}, "their_changes_from_the_clean_stack": {"O149": 0.23, "O166": 0.13, "O106": 0.14, "Ru74": 0.26, "Ru73": -0.12, "Ru70": -0.14}, "spin_on_the_near_atoms_muB": 0.0, "shift_of_the_oxide's_bands_eV_by_distance_from_that_interface": {"5 Å": 0.03, "8 Å": -0.01, "10 Å": 0.0, "13 Å": -0.01, "15 Å": -0.01}}, "PBEsol": {"those_edges_as_the_layer_of_defects_shifts_them_eV": {"valence": -1.97, "conduction": 1.65}, "peaks_that_it_adds_in_that_gap": [{"eV": -0.36, "state": "filled", "states_on_the_near_atoms": 0.9, "mostly_on": ["Nb216"]}], "bader_electrons_gained_by_the_electrode": 0.15, "bader_charges": {"Nb216": 1.81, "O149": -1.43, "O166": -1.57, "O106": -1.58, "Ru74": -0.3, "Ru73": -0.16, "Ru70": -0.2}, "their_changes_from_the_clean_stack": {"O149": 0.24, "O166": 0.14, "O106": 0.15, "Ru74": 0.21, "Ru73": -0.11, "Ru70": -0.13}, "spin_on_the_near_atoms_muB": 0.0, "shift_of_the_oxide's_bands_eV_by_distance_from_that_interface": {"5 Å": 0.02, "8 Å": -0.02, "10 Å": -0.01, "13 Å": -0.01, "15 Å": -0.01}}}, "run_times": ["search of the defect's forms with the learned potential PET-MAD (215 atoms): 314 s on 16 vCPUs (AMD EPYC).", "relaxation with r²SCAN, 5 runs (215 atoms): 51 to 344 s each on 16 vCPUs (AMD EPYC, AMD EPYC 9755, Intel Xeon, Intel Xeon 6975P-C).", "single point with r²SCAN, 4 runs (215 atoms): 232 to 910 s each on 16 vCPUs (AMD EPYC, Intel Xeon).", "relaxations with a learned potential, and not DFT (215 atoms): 11 s on one shared H100.", "single point with HSE06 (215 atoms): 897 s on one H200.", "single point with HSE06 (215 atoms): 46 s on one H100.", "single point with HSE06 (215 atoms): 2,683 s on 32 vCPUs (Intel Xeon).", "single point with LAK, 2 runs (215 atoms): 1,353 to 3,318 s each on 16 vCPUs (AMD EPYC, Intel Xeon).", "single point with PBEsol, 2 runs (215 atoms): 260 to 396 s each on 16 vCPUs (AMD EPYC)."]}